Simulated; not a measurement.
{"formula": "TiV4Cr", "space_group": "P4/mmm", "property": "orbital make-up of the electronic states", "method": {"name": "r²SCAN, with Löwdin's projections of the states", "program": "our DFT code", "known_error": "In our tests on 61 crystals, our DFT code and VASP agreed within 0.05 eV on a centre and 1 point on a share nine times in ten, but another choice of orbitals often changes a share by 10 to 60% of itself, and typically moves a centre by 0.1 eV, or by 0.3 for an early metal's d and 0.7 for a metal's p."}, "notes": ["Our DFT code projects the states on free atoms' orbitals, made orthogonal by Löwdin's method, and our own script averages over energy, so counts and shares are approximate.", "A shell's centre is the mean energy of the middle 80% of its filled states, over all its element's atoms, and its marks are the means around their 10% and 90% points. Its count includes its share of the bonds, so a formally empty shell has one too.", "Energies are from the Fermi level, and states are counted down to −17 eV. A shell may have gaps between its marks, so its centre is a mean and needn't be a level. Weight in a distant band can pull a mark far out, and the centre too.", "Densities of states are of both spins, and are converged to about 5%, except beside narrow peaks and in dips. Those at the Fermi level are averaged over about 0.1 eV, so beside a steep edge they take in its tail.", "The rest of the states lies in shells that aren't named, such as most elements' outer s, or in no orbital, as between the atoms. Most metals' empty p shells aren't projected on, so their neighbours' counts and shares take in part of that weight.", "The remaining notes are on the crystal's structure and ground state.", "r²SCAN puts the magnetic metals Cr, Fe and Co too low in energy beside many of their compounds, so one that has been made can seem unstable, most of all where that element is among its competing phases.", "r²SCAN can give a metal moments that are too large, or that the real one lacks, and can choose the wrong order.", "r²SCAN's large moments on V made several metals' volumes over 5% too large in our tests."], "caution": "The crystal's structure or ground state is in some doubt; see the notes after the results.", "structure": {"cell": {"a": 3.016, "c": 9.298}, "sites": [["Ti", "1a", 0, 0, 0], ["V", "2g", 0, 0, 0.3494], ["V", "2h", 0.5, 0.5, 0.181], ["Cr", "1d", 0.5, 0.5, 0.5]], "relaxed_in": "r²SCAN", "starting_structure": "a calculated one from the Alexandria database"}, "values": {"filled_shells": {"Ti 3d": {"electrons_per_atom": 3.0, "centre_eV": -1.49, "lower_mark_eV": -2.9, "upper_mark_eV": -0.4}, "V 3d": {"electrons_per_atom": 3.9, "centre_eV": -1.64, "lower_mark_eV": -3.0, "upper_mark_eV": -0.5}, "Cr 3d": {"electrons_per_atom": 5.2, "centre_eV": -1.71, "lower_mark_eV": -3.2, "upper_mark_eV": -0.5}}, "states_at_the_fermi_level_per_eV_per_atom": 0.99, "mean_states_per_eV_per_atom_in_ranges_from_the_fermi_level": {"−1.5 to 0 eV": 1.41, "−0.3 to 0 eV": 0.91, "0 to 0.3 eV": 1.05, "0 to 1.5 eV": 0.9}, "shares_at_the_fermi_level_percent": {"V 3d": 60, "Ti 3d": 16, "Cr 3d": 10, "the rest": 13}, "states_at_the_fermi_level_per_eV_per_atom_of_its_element": {"Ti 3d": 0.95, "V 3d": 0.9, "Cr 3d": 0.6}}, "ground_state": {"method": "r²SCAN", "program": "our DFT code", "energy_above_hull_meV_per_atom": 35, "magnetic_order": "ferrimagnetic", "kind_of_order_is_decided_in_this_method": false}, "notes_on_the_results": {"notes": ["Within 1.5 eV of the Fermi level the density of states, per eV and atom and averaged over about 0.1 eV, is highest (1.82) at the lower end of that range. Within 1.5 eV of the Fermi level it is lowest (0.55) at +0.95 eV.", "The remaining notes are on the crystal's structure and ground state.", "The crystal's relaxation began in space group C2/m with 6 atoms in the primitive cell, and ended within 0.03 Å of the higher symmetry of space group P4/mmm.", "The magnetic order is undecided, since the lowest states are too close to rank with confidence."]}, "run_times": {"this_property": ["Our DFT code, r²SCAN single point with density of states (12 atoms, 9×9×9 k-mesh, 16×16×16 k-mesh for the density of states, spin-polarised): 21 min on 16 vCPUs (AMD EPYC)."]}}